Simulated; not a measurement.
{"formula": "CaCuSb", "space_group": "P6_3/mmc", "property": "plasma frequency and Fermi velocity", "method": {"name": "r²SCAN", "program": "The DFT code and BoltzTraP2 26.3.1", "known_error": "In our tests on 28 metals, its plasma frequencies missed the measured ones by 13% in the median and were mostly too high, most of all in the magnets Fe and FeSn, at 1.7 and 2.6 times the measured."}, "notes": ["BoltzTraP2 interpolated the bands from 1932 irreducible k-points. The sums over the Fermi surface are at 300 K, without spin–orbit coupling. The plasma frequency is Drude's, unscreened. All electrons are taken to have one mean free path λ, which isn't calculated. Correlations that make electrons heavier are left out."], "caution": "Some of these results are doubtful; see the notes after them.", "values": {"plasma_frequency_eV": 0.39, "rms_fermi_velocity_1e5_m_per_s": 2.75, "resistivity_times_mean_free_path_1e-16_ohm_m2": null, "lowest_plasma_frequency_eV": 0.23, "highest_plasma_frequency_eV": 0.44, "resistivity_times_mean_free_path_along_best_axis_1e-16_ohm_m2": 891, "resistivity_times_mean_free_path_along_worst_axis_1e-16_ohm_m2": null}, "structure": {"cell": {"a": 4.431, "c": 8.24}, "sites": [["Ca", "2a", 0, 0, 0], ["Cu", "2c", "1/3", "2/3", 0.25], ["Sb", "2d", "1/3", "2/3", 0.75]], "relaxed_in": "r²SCAN", "starting_structure": "a measured one from the Crystallography Open Database"}, "ground_state": {"method": "r²SCAN", "program": "dft", "energy_above_hull_meV_per_atom": 0, "magnetic_order": "none"}, "notes_on_the_results": {"notes": ["The plasma frequency is 0.44 eV in the ab plane and 0.23 along c, with a root mean square of 0.39.", "The resistivity times λ is 891 × 10⁻¹⁶ Ω m² in the ab plane and 2000 along c, with a harmonic mean of 1100. A product of over 999 isn't given as a value, since it is only rough, and the k-mesh's noise can make it far too low.", "In this method it has few carriers, whose number rests on a slight overlap of the bands, so these figures are only rough.", "The remaining notes are on the crystal's structure and ground state.", "The ground state's bands, in r²SCAN, touch or overlap only slightly, and that functional can close a real gap.", "Spin–orbit coupling takes the ground state's density of states at the Fermi level from 0.02 to 0.06 per eV per atom."]}, "run_times": {"this_property": ["r²SCAN single point with band energies, 2 runs (6 atoms, 405 k-points): 8 s (bands at 135 k-points) and 11 s (bands at 64 k-points) on 4 vCPUs.", "r²SCAN single point with band energies, 7 runs (6 atoms, 405 k-points): from 5 s (bands at 320 k-points) to 52 s (bands at 1,932 k-points) on 16 vCPUs, summing to 2.1 min.", "BoltzTraP2, band interpolation and Boltzmann transport, 5 runs (6 atoms, 4 bands): from 3 s (64 irreducible k-points) to 30 s (1,932 irreducible k-points) on 4 vCPUs (Intel Xeon), summing to 48 s.", "Together these used 39 vCPU-minutes."]}}